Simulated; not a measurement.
{"formula": "CsLaCdPo3", "space_group": "Cmcm", "property": "Bader charges", "method": {"name": "r²SCAN+rVV10, with Bader's analysis of the density", "program": "our DFT code", "known_error": "In our tests on over 100 crystals, our DFT code's and VASP's mean charges of an element differed by 0.01 e in the median, and by about 0.3 e at most, in perchlorates, where our DFT code's match a calculation with all the electrons."}, "notes": ["Sites are numbered by element in the order of the structure's list, and are given only where an element's atoms differ by 0.05 e or more.", "A Bader charge is not an oxidation state: in a salt it's usually smaller, and in an alloy it also counts how the atoms share the space.", "Our own script averages the atoms' charges, and gives any maximum of the density on a bond between two like atoms of a non-metal or metalloid to those atoms.", "The values leave out spin–orbit coupling.", "The remaining notes are on the crystal's structure and ground state.", "Nearly all the compounds of Po from which the hull is built are copies of like elements' compounds, so a missing competing phase is likelier than usual.", "Without spin–orbit coupling, the gap in r²SCAN+rVV10 of a compound of Pb, Bi or Po can be far wider than the real one, as it is in PbTe and Bi₂Te₃.", "With spin–orbit coupling a gap in r²SCAN+rVV10 is usually too narrow, so it needn't be nearer the real one than the gap without."], "values": {"mean_charges_e": {"Cs": 0.76, "La": 1.68, "Cd": 0.36, "Po": -0.94}, "charges_of_unlike_sites_e": {"Po1": -0.89, "Po2": -0.96}, "mean_basin_volumes_Å3": {"Cs": 40.2, "La": 24.3, "Cd": 24.8, "Po": 52.8}}, "structure": {"cell": {"a": 4.739, "b": 16.871, "c": 12.394}, "sites": [["Cs", "4c", 0, 0.2511, 0.25], ["La", "4a", 0, 0, 0], ["Cd", "4c", 0, 0.5403, 0.25], ["Po", "4c", 0, 0.9322, 0.25], ["Po", "8f", 0, 0.3675, 0.5527]], "relaxed_in": "r²SCAN+rVV10", "starting_structure": "a guess, made by putting other elements into another crystal's structure, with its cell estimated from like compounds, by learned potentials and a fit to DFT's volumes"}, "ground_state": {"method": "r²SCAN+rVV10", "program": "our DFT code", "energy_above_hull_meV_per_atom": 0, "magnetic_order": "none"}, "run_times": {"this_property": ["Our DFT code, r²SCAN+rVV10 single point with Bader charges (12 atoms, 96 k-points): 38 s on 4 vCPUs (AMD EPYC)."]}}